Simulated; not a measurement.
{"formula": "Ni2TaGa", "space_group": "Fm-3m", "property": "surface energy and work function", "of": {"face": "(1 1 1)", "terminations": ["Ga, with Ni at 0.85 Å beneath it as cut", "Ni, with Ta at 0.86 Å beneath it as cut"]}, "method": {"name": "r²SCAN on a slab", "program": "dft", "known_error": "In our r²SCAN tests, work functions were 0.2 eV too low on average and up to 0.7 (37 faces of 16 crystals), and five elements' mean surface energies within 21% of measurement; compounds' are untested."}, "notes": ["The slab has no spin, so any moment that Ni would take up at the face is left out.", "The surface stress is rough: in our test on one face of a metal, it went from 0.8 to 1.9 N/m with the mesh and the thickness.", "The cut breaks 26.3 Ni–Ga (2.56 Å), 19.8 Ni–Ni (2.96 Å), 19.8 Ta–Ga (2.96 Å) and 13.2 Ni–Ta (2.56 Å) bonds per nm², for the two new faces together.", "The slab's two sides differ, so its energy and stress are their means, and any pair of numbers is in the order of the terminations.", "The slab is bare and stoichiometric. A learned potential (PET-OMat) chose its cut and starting positions, from which r²SCAN relaxed it, with its middle held. A reconstruction may have been missed, and no other thickness was tried.", "The values leave out spin–orbit coupling.", "The remaining notes are on the crystal's structure and ground state.", "A real form can lie above another if it is made at high pressure or temperature. DFT can also misrank two forms, as r²SCAN puts rutile above anatase, and hcp Co above bcc."], "structure": {"cell": {"a": 5.922}, "sites": [["Ni", "8c", 0.25, 0.25, 0.25], ["Ta", "4a", 0, 0, 0], ["Ga", "4b", 0.5, 0.5, 0.5]], "relaxed_in": "r²SCAN", "starting_structure": "a measured one from the Crystallography Open Database", "slab": {"atoms": 20, "thickness_A": 17.1, "surface_cell": {"a": 4.19, "b": 4.19, "gamma": 120.0}}}, "values": {"mean_surface_energy_J_per_m2": 2.26, "work_function_eV": [4.62, 4.68], "mean_tensile_surface_stress_averaged_over_directions_N_per_m": 0.6, "outer_atoms_move_out_from_slab_middle_A": [{"Ga": -0.22}, {"Ni": -0.32}]}, "ground_state": {"method": "r²SCAN", "program": "dft", "energy_above_hull_meV_per_atom": 37, "magnetic_order": "none"}, "notes_on_the_results": {"notes": ["Another cut of this face gives 2.1 J/m².", "The remaining notes are on the crystal's structure and ground state.", "The crystal lies 37 meV per atom above another structure of this formula, one from Alexandria in space group P6_3/mmc."]}, "run_times": {"this_property": ["The learned potential PET-OMat, first guess at the structure, which DFT may not use (4 atoms): 9 s on 4 vCPUs (AMD EPYC).", "The learned potential PET-OMat, screening and relaxations of candidate slabs, 3 runs (at most 112 atoms): from 31 s (1 face) to 93 s (7 faces) on 16 vCPUs (AMD EPYC), summing to 2.8 min.", "r²SCAN relaxation in a fixed cell, 5 runs (cell with vacuum): from 17 s (20 atoms, 81 k-points, 5 steps) to 73 s (40 atoms, 45 k-points, 6 steps) on 16 vCPUs (AMD EPYC), summing to 3.6 min.", "r²SCAN single point, 6 runs: from 21 s (20 atoms, 169 k-points, cell with vacuum) to 66 s (40 atoms, 104 k-points, cell with vacuum) on 16 vCPUs (AMD EPYC), summing to 4.0 min.", "r²SCAN single point, 4 runs: from 26 s (4 atoms, 3,211 k-points) to 89 s (8 atoms, 1,976 k-points) on 4 vCPUs (AMD EPYC), summing to 3.4 min.", "Together these used 3.0 vCPU-hours.", "These runs were for 5 cuts of its faces together."]}}